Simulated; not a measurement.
{"formula": "Sr2Au6Al", "space_group": "Fm-3m", "property": "Mössbauer parameters", "of": {"nucleus": "197Au"}, "method": {"name": "r²SCAN", "program": "dft", "known_error": "Those of linear gold(I) were 11 to 38% too small, and those of square-planar gold(III) up to 1.9 mm/s off, most of all where the measured one is near zero."}, "notes": ["Spin–orbit coupling is left out, which can move the gradients at and beside Au. In our tests it moved some heavy elements' by next to nothing, and Bi's in Bi₂Se₃ by over half.", "The line was fitted to shifts from −1.47 to +2.45 mm/s, so one outside that range may be further off."], "structure": {"cell": {"a": 9.286}, "sites": [["Sr", "8c", 0.25, 0.25, 0.25], ["Au", "24e", 0.2759, 0, 0], ["Al", "4a", 0, 0, 0]], "relaxed_in": "r²SCAN", "starting_structure": "a calculated one from the Alexandria database"}, "values": {"sites": {"Au": {"isomer_shift_mm_per_s": null, "quadrupole_splitting_mm_per_s": -1.51, "Vzz_1e21_V_per_m2": -14.2, "asymmetry": 0, "Vzz_axis": "along ⟨100⟩ (towards a neighbouring Al)"}}}, "ground_state": {"method": "r²SCAN", "program": "dft", "energy_above_hull_meV_per_atom": 20, "magnetic_order": "none"}, "notes_on_the_results": {"notes": ["The parameters are for atoms at rest. Velocities are for the γ ray of 77.3 keV. The splitting has the sign of eQVzz, for the ground level's tabulated quadrupole moment Q of +547 mb (Stone, IAEA, INDC(NDS)-0833, 2021).", "At Au the isomer shift comes out as +5.23 mm/s.", "By Löwdin's projections in the DFT code, Au's d orbitals hold 9.72 electrons, and dxy + dx²−y² − (dxz + dyz)/2 − dz² is +0.04, with z along the axis of Vzz. These counts move charge from anions to cations, so they compare only between sites with like neighbours, and to about 0.03 electron. A positive imbalance makes Vzz more positive, but uneven p orbitals, which aren't counted, often outweigh it.", "The isomer shift is against a source in Pt, from the density at the nucleus by a straight line that is fitted to the measured shifts of 12 sites. It misses those by nearly a fifth of their range, so the shift isn't given as a value."]}, "run_times": {"this_property": ["r²SCAN single point with electric field gradients (9 atoms, 2,000 k-points): 46 s on 4 vCPUs (Intel Xeon).", "r²SCAN single point with electric field gradients on a coarser k-mesh as a check (9 atoms, 1,024 k-points): 21 s on 4 vCPUs (Intel Xeon).", "r²SCAN single point (9 atoms, 432 k-points): 10 s on 4 vCPUs (AMD EPYC).", "Together these used 5.1 vCPU-minutes."]}}